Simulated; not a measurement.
{"formula": "C2H6ClN5O4", "space_group": "P-1", "property": "spin–orbit splittings at the band edges", "method": {"name": "r²SCAN with spin–orbit coupling", "program": "dft", "known_error": "In our tests on 11 semiconductors with no atom heavier than tellurium, r²SCAN's split-off energies were typically 5% under the measured ones (in Carrier and Wei, arXiv:cond-mat/0403409), while its gaps are usually too narrow, and its spin splittings have had only one test against measurement (Sakano et al., arXiv:1205.3005)."}, "notes": ["The bands, and so the gap, were made self-consistent with spin–orbit coupling, with no atom moved.", "The crystal has an inversion, which with time reversal keeps every level twofold, so no band's spins are split.", "Coordinates of k are in the reciprocal axes of the conventional cell.", "The remaining notes are on the crystal's structure and ground state.", "In a crystal of molecules, the gap in r²SCAN+rVV10 was typically 35 to 45% narrower than by G₀W₀ in our tests."], "values": {"r²SCAN_gap_without_the_coupling_eV": 4.7, "r²SCAN_gap_with_the_coupling_eV": 4.7, "valence_top_at": "zone-boundary point k = (0, 0.5, 0)", "conduction_bottom_at": "near k = (0.52, 0.04, 0.44)", "valence_spin_splitting_meV": 0, "valence_spin_splitting_coefficient_α_eV_Å": 0, "conduction_spin_splitting_meV": 0, "conduction_spin_splitting_coefficient_α_eV_Å": 0}, "structure": {"cell": {"a": 5.27, "b": 7.562, "c": 8.894, "alpha": 74.66, "beta": 83.62, "gamma": 83.74}, "sites": [["C", "2i", 0.0078, 0.1045, 0.1895], ["C", "2i", 0.2154, 0.9374, 0.3867], ["H", "2i", 0.0717, 0.1734, 0.7053], ["H", "2i", 0.181, 0.7063, 0.9722], ["H", "2i", 0.2051, 0.335, 0.1801], ["H", "2i", 0.2457, 0.6664, 0.4998], ["H", "2i", 0.2815, 0.9258, 0.9294], ["H", "2i", 0.4355, 0.8049, 0.5583], ["O", "2i", 0.2268, 0.4575, 0.9139], ["O", "2i", 0.2376, 0.3877, 0.6688], ["O", "2i", 0.382, 0.5448, 0.2457], ["O", "2i", 0.4328, 0.1758, 0.8781], ["N", "2i", 0.0316, 0.9352, 0.2889], ["N", "2i", 0.1458, 0.8427, 0.9259], ["N", "2i", 0.175, 0.2011, 0.227], ["N", "2i", 0.2773, 0.7937, 0.5056], ["N", "2i", 0.307, 0.0994, 0.3521], ["Cl", "2i", 0.3799, 0.3697, 0.8039]], "relaxed_in": "r²SCAN+rVV10", "starting_structure": "a measured one from the Crystallography Open Database"}, "ground_state": {"method": "r²SCAN+rVV10", "program": "dft", "energy_above_hull_meV_per_atom": 556, "magnetic_order": "none"}, "notes_on_the_results": {"notes": ["Without the coupling, neither edge is a threefold level that lies clear of the other bands, so no split-off energy is given."]}, "run_times": {"this_property": ["r²SCAN single point, 2 runs (36 atoms): 5 s (30 k-points) and 15 s (120 k-points) on 16 vCPUs (AMD EPYC).", "r²SCAN single point with band energies, 2 runs (36 atoms, 30 k-points): 10 s (bands at 114 k-points) and 12 s (bands at 51 k-points) on 16 vCPUs (AMD EPYC).", "r²SCAN+SOC single point with band energies (36 atoms, 30 k-points, with a search for the band edges over many further k-points): 17 s on 16 vCPUs (AMD EPYC).", "Together these used 16 vCPU-minutes."]}}